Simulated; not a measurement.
{"formula": "CrSiSe3", "space_group": "R-3", "property": "magnetic ground state among collinear orders", "method": {"name": "r²SCAN+rVV10", "program": "dft", "known_error": "On insulators without a U in our tests, it told rightly whether a magnet has a net moment or is an antiferromagnet in 124 of 135, missed measured ordered moments by 0.4 μB on average, and gave an order to 9 of 22 that really have none. Its competing phases and elements may have used one too. Put on one zero, their energies agreed within 0.13 meV per atom in nine of ten, but about one magnetic run in fifty ended in another state."}, "notes": ["The moments are spins alone, and a site's is that within a sphere whose radius is about 0.4 of its atom's shortest bond.", "Without a U, the gap in r²SCAN+rVV10 of a compound with moments on an open d shell can be several times too narrow."], "caution": "Some of these results are doubtful; see the notes after them.", "values": {"magnetic_order": "antiferromagnetic", "kind_of_order_is_decided_in_this_method": true, "net_moment_μB_per_formula_unit": 0.0, "site_moments_μB": {"Cr": [2.92, -2.92]}, "list_of_orders": [{"order": "parallel spins", "energy_meV_per_magnetic_atom": 0}, {"order": "the ground state's order (spins opposed in all of the Cr–Cr pairs at 3.61 Å and all at 6.51 Å)", "energy_meV_per_magnetic_atom": 0.4}, {"order": "spins opposed in 2/3 of the Cr–Cr pairs at 3.61 Å and all at 6.51 Å", "energy_meV_per_magnetic_atom": 0.7}, {"order": "spins opposed in none of the Cr–Cr pairs at 3.61 Å and half at 6.51 Å", "energy_meV_per_magnetic_atom": 1.2}]}, "structure": {"cell": {"a": 6.215, "c": 19.743}, "sites": [["Cr", "6c", 0, 0, 0.1663], ["Si", "6c", 0, 0, 0.4434], ["Se", "18f", 0.0014, 0.3588, 0.4171]], "relaxed_in": "r²SCAN+rVV10", "starting_structure": "a calculated one, made by putting other elements into a structure from the Materials Project or the Crystallography Open Database and relaxing it with the learned potential PET-OMat"}, "ground_state": {"method": "r²SCAN+rVV10", "program": "dft", "energy_above_hull_meV_per_atom": 0}, "notes_on_the_results": {"notes": ["By their coarse meshes of k-points, the list's energies can be several meV off.", "Spins are opposed in all of the Cr–Cr pairs at 3.59 Å. The spins form alternating (101) layers, 1.7 to 3.5 Å apart.", "This is the lowest state found from ten collinear starts. The list's distances and energies, per Cr, are from rougher runs with fewer k-points, on the structure relaxed from parallel spins. With the two compared states relaxed and with the full k-points, this state lies 3.5 meV per Cr below parallel spins. The list leaves out further states, from +2.0 up."]}}